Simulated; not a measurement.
{"formula": "BiCrO3", "space_group": "P2_1/c", "property": "orbital make-up of the electronic states", "method": {"name": "r²SCAN+U (U = 1 eV on Cr), with Löwdin's projections of the states", "program": "our DFT code", "known_error": "In our tests on eleven compounds of Cr to Ni, VASP's U, which acts on other orbitals than our DFT code's, gave the d states 1 to 9 points more of the valence edge, in one made the lowest empty state another band's, and moved the d states' centre up by up to 0.4 eV and the anion's p down by up to 0.6 in the five where those were compared, while another choice of orbitals often changes a share by 10 to 60% of itself."}, "notes": ["Our DFT code projects the states on free atoms' orbitals, made orthogonal by Löwdin's method, and our own script averages over energy, so counts and shares are approximate.", "A shell's centre is the mean energy of the middle 80% of its filled states, over all its element's atoms, and its marks are the means around their 10% and 90% points. Its count includes its share of the bonds, so a formally empty shell has one too.", "What a shell has below the lowest energy that is counted, as in the 2s bands of N, O and F, is left out, so its count can be short.", "Energies are from the valence-band top, and states are counted down to −12 eV, or −17 for Bi 6s. A shell may have gaps between its marks, so its centre is a mean and needn't be a level. Weight in a distant band can pull a mark far out, and the centre too.", "The U lowers the filled states of the shell that it acts on and raises the empty ones, so these figures depend on its size.", "The shares of the highest filled and the lowest empty state are means over any states that are degenerate with them. Those within 0.3 eV can differ, since a flatter band nearby can outweigh that state.", "The rest of the states lies in shells that aren't named, such as most elements' outer s, or in no orbital, as between the atoms. Most metals' empty p shells aren't projected on, so their neighbours' counts and shares take in part of that weight.", "These states are calculated without spin–orbit coupling, which would split Bi 6p.", "The remaining notes are on the crystal's structure and ground state.", "In our tests on oxides, the gap in r²SCAN with a U missed measured ones by 0.5 eV on average, and was about as often too wide as too narrow.", "With spin–orbit coupling a gap in r²SCAN+U is usually too narrow, so it needn't be nearer the real one than the gap without.", "r²SCAN+U can choose the wrong magnetic order, or give one to a crystal that really has none."], "caution": "The crystal's structure or ground state is in some doubt; see the notes after the results.", "values": {"filled_shells": {"Bi 6s": {"electrons_per_atom": 1.7, "centre_eV": -9.31, "lower_mark_eV": -11.0, "upper_mark_eV": -2.4}, "Bi 6p": {"electrons_per_atom": 1.4, "centre_eV": -4.47, "lower_mark_eV": -6.4, "upper_mark_eV": -1.5}, "Cr 3d": {"electrons_per_atom": 4.1, "centre_eV": -2.36, "lower_mark_eV": -5.5, "upper_mark_eV": -0.4}, "O 2p": {"electrons_per_atom": 5.0, "centre_eV": -3.6, "lower_mark_eV": -6.0, "upper_mark_eV": -1.5}}, "shares_within_0.3_eV_of_the_valence_band_top_percent": {"Cr 3d": 52, "O 2p": 39, "Bi 6p": 4, "Bi 6s": 1, "the rest": 3}, "shares_within_0.3_eV_of_the_conduction_band_bottom_percent": {"Bi 6p": 52, "O 2p": 19, "Cr 3d": 12, "Bi 6s": 4, "the rest": 14}, "shares_of_the_highest_filled_state_percent": {"Cr 3d": 50, "O 2p": 43, "Bi 6p": 3, "Bi 6s": 2, "the rest": 3}, "shares_of_the_lowest_empty_state_percent": {"Bi 6p": 56, "O 2p": 18, "Cr 3d": 8, "Bi 6s": 4, "the rest": 15}}, "structure": {"cell": {"a": 7.147, "b": 5.035, "c": 7.182, "beta": 104.08}, "sites": [["Bi", "4e", 0.1535, 0.2646, 0.1553], ["Cr", "4e", 0.4251, 0.7531, 0.0571], ["O", "4e", 0.1691, 0.6188, 0.5473], ["O", "4e", 0.3114, 0.0936, 0.4403], ["O", "4e", 0.4388, 0.5667, 0.3117]], "relaxed_in": "r²SCAN+U (U = 1 eV on Cr)", "starting_structure": "a calculated one from the Alexandria database"}, "ground_state": {"method": "r²SCAN+U", "program": "our DFT code", "energy_above_hull_meV_per_atom": 42, "magnetic_order": "antiferromagnetic"}, "notes_on_the_results": {"notes": ["The remaining notes are on the crystal's structure and ground state.", "Another structure of this formula, one from the Materials Project in space group Pnma, lies 22 meV per atom below the crystal.", "Another structure of this formula, a measured one (COD 4004038) in space group C2/c, lies 22 meV per atom below the crystal."]}, "run_times": {"this_property": ["Our DFT code, r²SCAN+U single point with density of states (20 atoms, 80 k-points, 704-point k-mesh for the density of states, spin-polarised): 1.8 min on 16 vCPUs (AMD EPYC)."]}}